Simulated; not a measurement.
{"formula": "Ta2NbGa", "space_group": "P4/mmm", "property": "relaxed structure and formation energy", "method": {"name": "r²SCAN", "program": "dft", "known_error": "On alloys and other crystals with few anions or none in our tests, it missed measured formation enthalpies by 0.05 eV per atom and volumes by 1.5% on average. Its competing phases and elements may have used any of our builds. Put on one zero, their energies agreed within 0.13 meV per atom in nine of ten, but about one magnetic run in fifty ended in another state."}, "notes": ["A learned potential took the relaxation's first steps, and DFT finished it. No distortion of lower symmetry was looked for, except any that an order of spins or orbitals brings, so the crystal may be unstable against one.", "The values with spin–orbit coupling rest on a further run, with no atom moved. All the others leave it out.", "The hull is built from a list of measured and predicted phases of these elements, in the same method. Most of those were relaxed by a learned potential and then loosely by DFT, which in a few left the potential's cell as it was.", "In our tests the cohesive energies of 22 transition metals missed by 0.4 eV per atom on average, and a compound carries its elements' errors in proportion.", "The states at the Fermi level are averaged over about 0.1 eV.", "The formation energy is relative to bcc Ta, bcc Nb and α-Ga.", "Our list of phases has no other structure of this formula, so none was compared."], "values": {"formation_energy_eV_per_atom": -0.194, "energy_above_hull_meV_per_atom": 88, "cohesive_energy_eV_per_atom": 6.49, "band_gap_eV": 0.0, "states_at_fermi_level_per_eV_per_atom": 0.41, "unenhanced_sommerfeld_coefficient_mJ_per_K2_per_mol_of_atoms": 0.96, "density_g_per_cm3": 12.74, "volume_Å3_per_atom": 17.09, "magnetic_order": "none", "formation_energy_with_spin_orbit_eV_per_atom": -0.198, "band_gap_with_spin_orbit_eV": 0.0, "states_at_fermi_level_with_spin_orbit_per_eV_per_atom": 0.44, "dimensions_of_bonding": 3, "is_polar": false, "nearest_neighbours_Å": {"Ta–Ga": 2.82, "Ta–Nb": 2.82}, "neighbours": {"Ta": "4 Nb at 2.82 Å, 4 Ga at 2.82 Å and 6 Ta (4 at 3.10 and 2 at 3.55 Å)", "Nb": "8 Ta at 2.82 Å, 4 Ga at 3.10 Å and 2 Nb at 3.55 Å", "Ga": "8 Ta at 2.82 Å and 4 Nb at 3.10 Å"}, "shortest_distances_of_other_pairs_Å": {"Ga–Ga": 3.55}, "lowest_mixture_of_other_formulas": [{"formula": "TaNb2Ga2", "space_group": "P4/mbm", "share_of_atoms": 0.625, "formation_energy_eV_per_atom": -0.445, "structure_is_from": "OQMD"}, {"formula": "Ta", "space_group": "P-42_1m", "share_of_atoms": 0.375, "formation_energy_eV_per_atom": -0.01, "lies_below_the_elements_reference": true, "structure_is_from": "the Materials Project"}], "energy_above_that_mixture_meV_per_atom": 88}, "structure": {"cell": {"a": 4.388, "c": 3.55}, "sites": [["Ta", "2e", 0, 0.5, 0.5], ["Nb", "1a", 0, 0, 0], ["Ga", "1c", 0.5, 0.5, 0]], "relaxed_in": "r²SCAN", "before_relaxation": {"source": "a calculated one from the Alexandria database", "space_group": "P4/mmm", "cell": {"a": 4.421, "c": 3.562}, "sites": [["Ta", "2e", 0, 0.5, 0.5], ["Nb", "1a", 0, 0, 0], ["Ga", "1c", 0.5, 0.5, 0]]}}, "notes_on_the_results": {"notes": ["No lower state came from starting with parallel spins."]}, "run_times": {"relaxation_and_ground_state": ["The learned potential PET-MAD, first guess at the structure, which DFT may not use (4 atoms): 12 s on 4 vCPUs (AMD EPYC).", "r²SCAN single point, 4 runs (4 atoms): from 7 s (128 k-points, spin-polarised) to 12 s (448 k-points, spin-polarised, light settings) on 4 vCPUs (Intel Xeon), summing to 37 s.", "r²SCAN relaxation (4 atoms, 504 k-points, 6 steps): 12 s on 4 vCPUs (Intel Xeon).", "r²SCAN relaxation (4 atoms, 3,146 k-points, 4 steps): 6 s on 16 vCPUs (AMD EPYC).", "r²SCAN single point with band energies (4 atoms, 686 k-points, bands at 291 k-points): 14 s on 4 vCPUs (Intel Xeon).", "r²SCAN single point with density of states (4 atoms, 2,000 k-points): 20 s on 4 vCPUs (Intel Xeon).", "r²SCAN+SOC single point with density of states (4 atoms, 2,000 k-points): 8 s on 16 vCPUs (AMD EPYC).", "Together these used 10 vCPU-minutes."]}}